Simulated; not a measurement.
{"material": "amorphous Hf₅₄Si₂₇Zr₁₉ oxide", "nominal_atomic_percent": {"Hf": 18.0, "O": 66.67, "Si": 9.0, "Zr": 6.33}, "how_its_cells_were_made": "The learned potential PET-MAD-S 1.6 cooled 6 melts of about 100 atoms (starting temperature 4300 to 4400 K) at 94 to 290 K/ps, with its pressure corrected to DFT's, to 45% of their starting temperature, and then to 300 K in a few ps. VASP, in r²SCAN+rVV10 without spin, then relaxed each glass's atoms and volume at 0 K. Springs kept the hot anions from pairing. So fast a quench leaves more disorder than a real glass has, and the composition may really crystallise or unmix.", "cell": "Number 1 of 6. One cell's values scatter about the glass's.", "atoms_in_the_cell": {"Hf": 18, "O": 66, "Si": 9, "Zr": 6}, "structure": {"method": "A learned potential's quench, last relaxed in r²SCAN+rVV10 by our DFT code.", "cubic_cell_side_angstrom": 10.79, "positions_angstrom": {"Hf": [[0.16, 3.07, 6.83], [7.1, 9.02, 5.54], [9.5, 4.55, 1.32], [1.25, 6.3, 7.12], [3.51, 4.15, 3.57], [8.83, 6.02, 6.03], [6.22, 5.47, 8.98], [10.25, 8.9, 1.67], [1.24, 0.69, 5.14], [3.04, 0.58, 2.2], [3.54, 3.18, 7.06], [4.99, 6.38, 5.66], [1.38, 1.12, 9.29], [6.76, 1.36, 3.18], [8.09, 10.39, 10.54], [8.69, 2.48, 9.35], [1.1, 4.51, 9.84], [5.96, 9.49, 2.1]], "O": [[8.69, 8.95, 9.12], [9.03, 2.68, 0.57], [7.54, 6.58, 10.41], [4.92, 3.81, 8.4], [3.78, 5.13, 1.94], [7.28, 0.32, 1.56], [3.03, 1.98, 8.74], [6.08, 9.54, 10.69], [7.5, 1.6, 5.0], [0.12, 6.84, 5.43], [8.7, 10.64, 6.54], [10.26, 5.69, 2.82], [9.78, 10.7, 1.08], [4.98, 8.34, 4.94], [4.91, 0.19, 8.76], [7.65, 5.62, 2.03], [3.54, 9.02, 9.83], [5.97, 10.06, 6.7], [9.05, 8.23, 5.99], [1.61, 4.46, 3.8], [6.99, 6.99, 5.56], [8.02, 4.88, 4.59], [10.38, 4.39, 5.36], [3.91, 9.29, 1.96], [6.79, 3.3, 2.81], [2.9, 7.06, 6.23], [9.55, 0.57, 9.35], [8.9, 2.5, 7.21], [4.71, 1.63, 6.57], [0.12, 2.86, 9.03], [5.23, 6.33, 7.54], [3.43, 2.37, 2.89], [7.13, 1.2, 9.72], [1.93, 2.41, 5.86], [0.65, 9.48, 5.78], [7.19, 3.73, 9.37], [9.97, 5.31, 10.32], [2.47, 7.19, 0.87], [3.93, 4.52, 5.61], [0.54, 0.9, 7.35], [1.76, 4.31, 7.57], [1.47, 9.37, 1.59], [0.1, 7.89, 8.03], [2.9, 4.23, 10.4], [10.03, 3.24, 2.96], [10.17, 1.64, 5.24], [7.92, 6.18, 7.87], [1.03, 9.96, 9.25], [5.08, 3.3, 0.5], [5.91, 7.5, 1.89], [10.57, 7.82, 0.02], [7.13, 9.79, 3.77], [1.6, 1.23, 0.52], [1.72, 6.36, 9.12], [3.27, 10.2, 6.74], [2.74, 10.54, 4.13], [10.21, 5.37, 7.64], [8.2, 8.4, 1.32], [10.13, 8.74, 3.62], [2.42, 7.76, 3.55], [0.97, 1.06, 3.13], [4.24, 0.6, 0.3], [5.51, 5.31, 3.89], [0.57, 3.74, 0.87], [5.07, 0.44, 2.99], [5.03, 5.82, 10.51]], "Si": [[6.95, 4.8, 3.4], [4.64, 10.12, 10.13], [4.18, 4.69, 0.47], [8.73, 1.37, 5.98], [0.02, 4.48, 3.77], [4.67, 0.11, 7.12], [2.63, 8.25, 2.05], [10.45, 8.36, 5.12], [7.24, 7.03, 1.16]], "Zr": [[10.77, 1.8, 1.58], [10.16, 9.88, 7.91], [1.73, 8.15, 10.05], [5.27, 2.26, 9.69], [9.35, 6.91, 9.17], [3.09, 8.82, 5.18]]}}, "density": {"method": "The volume that VASP's r²SCAN+rVV10 gave after the learned potential's quench.", "known_error": "It was 4% from the measured density (root mean square) in 45 oxide glasses and dense films.", "g_per_cm3": 6.7}, "thermal_conductivity": {"method": "Calculated by the harmonic theory of Allen and Feldman, in r²SCAN+rVV10 without spin, by our plane-wave PAW DFT code. That relaxed the cell's atoms again at its volume, to 0.003 eV/Å, and found its force constants by perturbation theory, at 500 eV and Γ. They were interpolated to 4×4×4 wavevectors, with the long-ranged forces of the Born charges. A mode's diffusivity sums its couplings to the others by the heat flux, and we gave that sum's delta function a Gaussian's standard deviation of 1.2 meV, which is four spacings of the lower half of the modes. The modes have Bose–Einstein statistics, and the structure is frozen at every temperature. Anharmonicity, the long free paths of sound waves, any electrons' heat and a film's interfaces are left out.", "known_error": "It usually reads low, and it failed its check on films. For about 55 bulk oxide glasses at room temperature, it gave a median 0.8 of the measured value, and 0.65 to 1.1 for eight in ten. About a quarter of those were measured as diffusivities, which we multiplied by our own heat capacities. For 19 oxide and nitride films the median was 0.8 too, but that range was 0.5 to 1.6, and it predicted the changes between one laboratory's films no better than assuming none. In–Zn and In–Ga–Zn oxides read 0.45 to 0.75, and no oxide of Hf or Zr could be checked. Other temperatures are nearly unchecked, and the cold values can be much lower still, as Si₃N₄'s was at 100 K.", "at_300_k_w_per_m_k": 0.713, "along_x_y_and_z_at_300_k_w_per_m_k": [0.689, 0.719, 0.731], "by_temperature_w_per_m_k": {"100 K": 0.365, "150 K": 0.495, "200 K": 0.591, "250 K": 0.661, "300 K": 0.713, "400 K": 0.78, "500 K": 0.819, "600 K": 0.844}}, "dielectric_response": {"method": "Perturbation theory in r²SCAN+rVV10 by our DFT code, on a shifted 2×2×2 mesh, with the ions' part from the harmonic modes at Γ. One soft mode can dominate that part in a cell.", "known_error": "These weren't themselves checked against measurements. In 356 oxide cells both constants were a median 2% above those of a method in VASP, whose static constant erred by about 25% against measured oxides. That one was 1.6 to 1.8 times too high for five of nine films with much La or Zr, and only 0.4 to 0.6 of the four highest measured constants, those of Nb₂O₅, SrTa₂O₆, LaLuO₃ and a bismuth borate.", "electronic_dielectric_constant": 3.78, "static_dielectric_constant": 15.2, "mean_born_charges_e": {"Hf": 4.79, "O": -2.25, "Si": 3.63, "Zr": 4.9}}, "notes_on_the_results": {"remarks": ["1 of the 6 melts showed Bragg peaks at first, and ended amorphous only when cooled again, faster."]}, "run_times": ["r²SCAN+rVV10 relaxation, perturbation theory with a field and Allen–Feldman sums in our DFT code (99 atoms): 766 s on 16 vCPUs (AMD EPYC)."]}